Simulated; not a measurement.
{"formula": "PtTeICl", "space_group": "P2_1/m", "property": "electric field gradients and quadrupole couplings", "method": {"name": "r²SCAN+rVV10", "program": "dft", "known_error": "In our tests on 74 crystals, 83 quadrupole couplings of various elements lay typically 10% from the measured ones, and within 25% four times in five, though small ones can be far off."}, "notes": ["The gradients are for atoms at rest. Vzz is the tensor's principal value of largest size. A coupling is the size of eQVzz/h, for the isotope's tabulated quadrupole moment Q (Stone, IAEA, INDC(NDS)-0833, 2021).", "Spin–orbit coupling is left out, which can move the gradients at and beside Pt, Te and I. In our tests it moved some heavy elements' by next to nothing, and Bi's in Bi₂Se₃ by over half."], "caution": "The crystal's structure or ground state is in some doubt; see the notes after the results.", "structure": {"cell": {"a": 7, "b": 3.962, "c": 7.857, "beta": 107.7}, "sites": [["Pt", "2e", 0.2468, 0.25, 0.0097], ["Te", "2e", 0.9795, 0.25, 0.1804], ["I", "2e", 0.4938, 0.25, 0.793], ["Cl", "2e", 0.8086, 0.25, 0.5577]], "relaxed_in": "r²SCAN+rVV10", "starting_structure": "a calculated one, made by putting other elements into a structure from the Materials Project or the Crystallography Open Database and relaxing it with the learned potential PET-OMat"}, "values": {"sites": {"Pt": {"Vzz_1e21_V_per_m2": null}, "Te": {"Vzz_1e21_V_per_m2": -23.5, "asymmetry": 0.12}, "I": {"Vzz_1e21_V_per_m2": 21.0, "asymmetry": 0.13, "isotope": "127I", "quadrupole_coupling_size_MHz": 350, "highest_NQR_line_MHz": 105}, "Cl": {"Vzz_1e21_V_per_m2": -6.77, "asymmetry": 0.58, "Vzz_axis": "at 82° to its shortest bond (to Te)", "isotope": "35Cl", "quadrupole_coupling_size_MHz": 13.4, "highest_NQR_line_MHz": 7.05}}}, "ground_state": {"method": "r²SCAN+rVV10", "program": "dft", "energy_above_hull_meV_per_atom": 1, "magnetic_order": "none"}, "notes_on_the_results": {"notes": ["In 10²¹ V/m², Vzz comes out as −5.51 (asymmetry 0.51) at Pt. That isn't given as a value, since it's what is left of large parts that cancel, on which our codes have disagreed.", "By Löwdin's projections, Cl's p orbital along the axis of Vzz holds 1.92 electrons, and the two across it 1.80 each on average. These counts move charge from anions to cations, so they compare only between sites with like neighbours, and to about 0.03 electron. In our tests an imbalance of under 0.2 electron followed the gradient poorly.", "The remaining notes are on the crystal's structure and ground state.", "The crystal's relaxation began in space group P-1 with 8 atoms in the primitive cell, and ended within 0.03 Å of the higher symmetry of space group P2_1/m.", "In r²SCAN+rVV10, a gap as narrow as this crystal's is often half the real one, or less."]}, "run_times": {"this_property": ["r²SCAN+rVV10 single point with electric field gradients (8 atoms, 200 k-points): 11 s on 16 vCPUs (Intel Xeon).", "r²SCAN+rVV10 single point (8 atoms, 200 k-points): 15 s on 16 vCPUs (Intel Xeon).", "Together these used 6.9 vCPU-minutes."]}}